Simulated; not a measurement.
{"formula": "Ba3Mo2O9", "space_group": "R-3c", "property": "refractive index and optical absorption", "method": {"name": "r²SCAN by independent particles, moved to HSE06's gap, without excitons, local fields, phonons or spin–orbit coupling", "program": "dft", "known_error": "In our tests on 54 crystals with direct gaps over 1.2 eV, it missed the refractive index measured below the gap by 3% on average, while Abbe numbers were about a quarter too high, and absorption near the edge was often only half the measured."}, "notes": ["The onsets share the error of HSE06's gap. In our tests on 35 oxides of early transition metals to which it gave over 4 eV, HSE06's gap was always wider than the measured one, mostly an edge of absorption, by 1.0 eV on average.", "Coordinates of k are in the reciprocal axes of the conventional cell.", "The remaining notes are on the crystal's structure and ground state.", "In a wide-gap oxide of Ti, V, Nb, Ta, Mo or W, the gap in r²SCAN is typically 0 to 15% below the measured edge of absorption, by our tests."], "values": {"refractive_index_at_long_wavelengths": 2.12, "electronic_permittivity": 4.49, "refractive_index_at_589_nm": 2.18, "refractive_index_at_589_nm_by_polarisation": {"across c": 2.22, "along c": 2.09}, "birefringence_at_long_wavelengths": 0.119, "birefringence_at_589_nm": 0.132, "abbe_number": 26, "onset_of_direct_absorption_at_1_per_μm_eV": 4.37, "onset_above_band_gap_eV": 0.15, "onset_of_direct_absorption_at_10_per_μm_eV": 4.53, "direct_absorption_at_589_nm_per_μm": 0, "efficiency_of_an_ideal_solar_cell_0.5_μm_thick_by_direct_absorption_percent": 0.0}, "structure": {"cell": {"a": 10.131, "c": 13.934}, "sites": [["Ba", "18e", 0.327, 0, 0.25], ["Mo", "12c", 0, 0, 0.1441], ["O", "18e", 0.8537, 0, 0.25], ["O", "36f", 0.0004, 0.161, 0.4102]], "relaxed_in": "r²SCAN", "starting_structure": "a calculated one from the Alexandria database"}, "ground_state": {"method": "r²SCAN", "program": "dft", "energy_above_hull_meV_per_atom": 8, "magnetic_order": "none"}, "notes_on_the_results": {"notes": ["Every transition is moved up by 1.08 eV, which makes the least direct gap 4.27 eV, as in HSE06. The band gap in HSE06 is 4.22 eV, and without phonons nothing is absorbed between the two.", "The transition across r²SCAN's least direct gap, at a point near k = (0.19, 0.19, 0), is weak: its Kane energy 2|p|²/m is 0.01 eV, as a mean over polarisations. The first transition at that point whose mean Kane energy is 1 eV or more lies 1.01 eV higher.", "The polarisations' onsets lie close together: their spread, from where one reaches 1 per μm to where all do, is 0.06 eV.", "Up to 11 eV, the mean ε₂, smoothed, has peaks of 5.7 at 5.8 eV, 5.7 at 6.6 eV, 5.1 at 8.6 eV and 6.2 at 9.9 eV."]}, "run_times": {"this_property": ["HSE06 single point with band energies (28 atoms, 3×3×3 k-mesh, bands at 2 k-points): 53 s on 16 vCPUs (Intel Xeon).", "r²SCAN single point with independent-particle optics, 2 runs (28 atoms, 50 k-points): 31 s (1 k-point for the optics, 95 empty bands) and 43 min (137 empty bands) on 4 vCPUs (AMD EPYC).", "Together these used 3.2 vCPU-hours."]}}